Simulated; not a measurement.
{"formula": "CuAlS2", "space_group": "I-42d", "property": "the elastic constants, and the bulk, shear and Young's moduli", "method": {"name": "small strains, starting from the crystal as relaxed in optB86b-vdW", "program": "VASP 6.6.1", "run_in": "optB86b-vdW", "as_run": ["VASP strained the relaxed crystal, in optB86b-vdW."], "in_general": "The cell is strained slightly along each independent direction, its atoms are relaxed, and the elastic constants are read from the stresses, in the ground state's own method and magnetic order. The moduli are Hill's means for a dense polycrystal at 0 K. They say how a perfect crystal gives at first, and nothing of when it yields or breaks. Our DFT code, VASP or ABINIT gives the forces and stresses, and our own scripts fit the constants to them. Outside our DFT code they also relax the atoms, and they correct VASP's stress for its cutoff."}, "notes": ["VASP strained the relaxed crystal, in optB86b-vdW."], "values": {"bulk_modulus_in_GPa": 85, "shear_modulus_in_GPa": 34, "Young's_modulus_in_GPa": 91}, "structure": {"cell": {"a": 5.306, "c": 10.506}, "sites": [["Cu", "4a", 0, 0, 0], ["Al", "4b", 0, 0, 0.5], ["S", "8d", 0.2557, 0.25, 0.125]], "relaxed_in": "optB86b-vdW", "starting_structure": "a measured one from the Crystallography Open Database"}, "notes_on_the_results": {"notes": ["Elastic constants in GPa (atoms relaxed under strains of about 1%, x along a and y in the plane of a and b): C₁₁ = 112, C₁₂ = 68.6, C₁₃ = 71.9, C₃₃ = 116, C₄₄ = 47.7, C₆₆ = 47.0.", "A polycrystal, by Hill's mean: bulk modulus 85.0 GPa, shear modulus 34.5 GPa, Young's modulus 91.1 GPa, Poisson's ratio 0.32."]}, "run_times": {"this_calculation": ["The learned potential PET-OMat, finite-difference Hessian to precondition DFT's relaxation, 4 runs (8 atoms): 9 to 11 s each on 4 vCPUs (AMD EPYC), summing to 40 s.", "VASP, optB86b-vdW relaxation in a fixed cell for the elastic constants, 4 runs (8 atoms, 147 k-points): from 65 s to 1.9 min (both of those: 2 steps) on 16 vCPUs, summing to 6.3 min.", "Together these used 1.7 vCPU-hours."]}}